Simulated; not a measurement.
{"title": "The binding of Cu–N pairs in Al", "host": {"structure": "face-centred cubic", "space_group": "Fm-3m (225)", "sites_in_the_supercell": 108, "its_shortest_side_Å": 12.0}, "method": "Plane-wave PAW DFT in VASP 6.6.1, at 0 K and with no zero-point energy, in one periodic supercell of the ideal crystal. The learned potential PET-MAD proposed starts, and r²SCAN relaxed them. PBEsol and RPBE are single points on those structures, scaled to each one's own volume, and might themselves prefer others. r²SCAN is corrected to a denser k-mesh, on which the other two ran self-consistently. All three share r²SCAN's correction for elastic images. Relaxations were at a fixed lattice, at 420 eV on a 2×2×2 shifted mesh. The pairs' began shaken, and any symmetry that they nearly ended with was then made exact. The guests' values are from final single points at 500 eV, on a 4×4×4 shifted mesh in r²SCAN, with Gaussian smearing of 0.2 eV extrapolated to none. The denser mesh is 6×6×6 shifted, with r²SCAN's density held, so VASP warns of its stress and forces, which aren't used. The potential relaxed 35 placings of the pair, and r²SCAN 3 of those: the nearest few, and the potential's lowest. So a lower form, or a bound one further apart, can have been missed. Sites are compared without the correction for images, with a replaced atom going to the bulk. No run with a guest had spin.", "definitions": "A binding energy is the total energy of the two lone guests' cells, less that of the pair's cell and the perfect one, so it's positive where they attract. It's corrected for each cell's elastic energy with its periodic images, by point dipoles in an anisotropic continuum, from r²SCAN's stresses and stiffness in all three methods. Each guest is on the site that r²SCAN found lowest for it alone, of those listed as tried, and may shift in a pair. Only the lowest place of each sort is given, and another, such as a second kind of void, can lie within 0.03 eV. The host lacks only the atoms that the guests replace. No further vacancy, antisite or third guest takes part, and nothing precipitates, though any of those may lie far lower. Spins are collinear, with no spin–orbit coupling. A relaxation volume is that by which the free crystal would swell, and a moment is that in the atom's own sphere. A guest's neighbours are the host's atoms up to 0.35 Å beyond its nearest. A lone guest's offset of under 0.1 Å from its site may only be left from a shaken start.", "lab_check": "Pairs of a substitutional and an interstitial guest missed our mark against measurements. For O with Ti, V and Ta in Nb, r²SCAN binds too weakly by 0.19, 0.14 and 0.24 eV (27, 25 and 80%), so its mean error is 37% of their mean binding, where the mark was 30%. The signs and the order are right. Those measurements (Lauf and Altstetter, Acta Metall. 27, 1979) rest on a model of trapping in alloys of a few per cent. No other host, and no interstitial but O, was checked.", "known_errors": "The cell's size is probably the largest error. Going from 108 to 256 atoms moved r²SCAN's binding energy of the closest pair by 0.004 eV (2%) for Al–Al in Cu and 0.005 (10%) for Cu–Cu in Al, but by 0.08 (48%) for Ti–O in Al, whose greatest fell by 0.06 (60%). So one of under about 0.1 eV may be the cell's, even where the methods agree. Relaxing at the coarser settings can leave 0.02 eV, which is 20% of a weak binding of 0.1 eV. In five cases, denser meshes moved r²SCAN's by up to 0.024 eV (at most 14% of a case's largest), and the other two methods', with the shared correction, by up to 0.04 (at most 42%). In two, a higher cutoff with harder datasets moved them by up to 0.008 eV (5%). Those tests moved a lone guest's relaxation volume by up to 1.3 Å³ (20%). A harder search with the same potential, from another seed, found no lower pair in 6 of 6 cases. All these tests were in Al or Cu, but for one of the self-consistent mesh in Mo. Halving the smearing moves a binding energy by 0.005 eV on average (5% of a weak one), and by up to 0.025. No second code has repeated these values.", "host's_volume_per_atom_Å³": {"r²SCAN": 15.85, "PBEsol": 16.19, "RPBE": 16.76}, "lone_guests_in_r²SCAN": {"Cu": {"site": "in place of Al", "neighbours_Å": "12 Al at 2.78", "off_its_site_Å": 0.0, "Bader_charge": -0.82, "relaxation_volume_Å³": -6.3, "principal_elastic_dipoles_eV": [-3.7, -3.7, -3.7]}, "N": {"site": "between the sites", "other_sites_tried_eV_above_it": {"started in a vacancy of Al, but a host atom then left its own site": 0.78}, "neighbours_Å": "4 Al at 1.86", "Bader_charge": -2.46, "relaxation_volume_Å³": 10.8, "principal_elastic_dipoles_eV": [6.3, 6.3, 6.3]}}, "pairs": [{"distance_Å": 2.0, "binding_energy_eV": {"r²SCAN": -0.576, "PBEsol": -0.523, "RPBE": -0.564}, "of_which_the_corrections_eV": {"for_images": -0.014, "r²SCAN's_to_the_densest_mesh": 0.08}, "r²SCAN": {"shared_neighbours": 0, "host's_largest_move_Å": 0.1, "Cu": {"neighbours_Å": "3 Al at 2.56, 6 Al at 2.83", "off_its_site_Å": 0.31, "Bader_charge": -0.87}, "N": {"neighbours_Å": "3 Al at 1.84", "Bader_charge": -2.2}}}, {"distance_Å": 3.38, "binding_energy_eV": {"r²SCAN": 0.023, "PBEsol": 0.012, "RPBE": 0.006}, "of_which_the_corrections_eV": {"for_images": -0.015, "r²SCAN's_to_the_densest_mesh": 0.043}, "r²SCAN": {"shared_neighbours": 2, "host's_largest_move_Å": 0.14, "Cu": {"neighbours_Å": "2 Al at 2.72, 2 Al at 2.74, 1 Al at 2.76, 2 Al at 2.78, 3 Al at 2.83, 2 Al at 2.85", "off_its_site_Å": 0.08, "Bader_charge": -0.87}, "N": {"neighbours_Å": "3 Al at 1.85, 1 Al at 1.86", "Bader_charge": -2.47}}}, {"distance_Å": 4.36, "binding_energy_eV": {"r²SCAN": 0.0, "PBEsol": -0.001, "RPBE": -0.008}, "of_which_the_corrections_eV": {"for_images": -0.014, "r²SCAN's_to_the_densest_mesh": 0.05}, "r²SCAN": {"shared_neighbours": 1, "host's_largest_move_Å": 0.16, "Cu": {"neighbours_Å": "1 Al at 2.70, 3 Al at 2.76, 2 Al at 2.78, 4 Al at 2.79, 2 Al at 2.82", "off_its_site_Å": 0.04, "Bader_charge": -0.81}, "N": {"neighbours_Å": "1 Al at 1.85, 3 Al at 1.86", "Bader_charge": -2.46}}}], "greatest_binding_energy_of_these_eV": {"r²SCAN": 0.023, "PBEsol": 0.012, "RPBE": 0.006}, "the_methods'_agreement": {"the_closest_form": "repels in r²SCAN, PBEsol and RPBE", "each_method's_lowest_form": "attracts in r²SCAN; is within 0.02 eV of no binding in PBEsol and RPBE", "methods_that_prefer_another_form_than_r²SCAN's_by_over_0.02_eV": "none"}, "pairing_constant": {"about": "The number of pairs over the product of the lone guests' numbers, all three counted per host atom, in a dilute solution at equilibrium. It's summed over the listed forms that bind, each by its number of orientations, and has no vibrational or magnetic entropy, so it's good only to an order of magnitude at best. It's less sure where a lone guest rattles on its site, as F does in Cu, whose 24 orientations could as well count as one. The guests may not move fast enough to reach it.", "log10_at_100_°C": {"r²SCAN": 1.4, "PBEsol": 1.2, "RPBE": 1.2}, "log10_at_400_°C": {"r²SCAN": 1.3, "PBEsol": 1.2, "RPBE": 1.1}}, "atoms_near_r²SCAN's_lowest_pair_Å": "Cu 0.00 0.00 0.00; N 1.02 1.02 -3.06; Al 2.05 -0.05 -1.95; Al -0.05 2.05 -1.95; Al 2.08 2.08 -4.14; Al -0.05 -0.05 -4.14; Al -1.95 0.01 1.90; Al 0.01 -1.95 1.90; Al 1.98 0.01 1.89; Al 0.01 1.98 1.89; Al -1.95 -1.95 -0.07; Al -1.96 1.97 -0.06; Al 1.97 -1.96 -0.06; Al 2.00 2.00 -0.03; Al -1.99 0.01 -2.04; Al 0.01 -1.99 -2.04; Al 2.01 4.04 -2.07; Al 4.04 2.01 -2.07; Al 0.01 4.04 -4.06; Al 4.04 0.01 -4.06; Al -2.01 2.01 -4.06; Al 2.01 -2.01 -4.06; Al 2.02 0.01 -6.10; Al 0.01 2.02 -6.10", "doubts": ["Some of these results are doubtful; see the notes after them."], "notes_on_the_results": {"doubts": ["At 3.38 and 4.36 Å, the correction to the densest mesh is over half the size of r²SCAN's binding energy, and a denser one could change it again. The methods share that mesh, so their agreement doesn't test it."]}, "run_times": ["a reference's energy against its size, by r²SCAN in VASP (1 atoms): 53 s on 32 vCPUs (AMD EPYC).", "a reference's energy against its size, by PBEsol in VASP (1 atoms): 31 s on 32 vCPUs (AMD EPYC).", "a reference's energy against its size, by RPBE in VASP (1 atoms): 35 s on 32 vCPUs (AMD EPYC).", "a relaxation by r²SCAN at the quick settings, in VASP, 11 runs (108 to 109 atoms): 159 to 1,739 s each on 32 vCPUs (AMD EPYC, Intel Xeon).", "the strained host, for its stiffness, by r²SCAN in VASP, 6 runs (1 atoms): 191 to 357 s each on 32 vCPUs (AMD EPYC).", "tests of the perfect cell for a distortion and a moment, by r²SCAN in VASP (108 atoms): 1,274 s on 32 vCPUs (AMD EPYC).", "a single point by r²SCAN at the final settings, and on a denser mesh with its density held, in VASP, 7 runs (108 to 109 atoms): 984 to 5,496 s each on 32 vCPUs (AMD EPYC, Intel Xeon).", "a search with the learned potential PET-MAD, 6 runs: 35 to 170 s each on 8 vCPUs (AMD EPYC, Intel Xeon).", "a single point by PBEsol at the final settings, in VASP, 6 runs (108 to 109 atoms): 220 to 2,865 s each on 32 vCPUs (AMD EPYC, Intel Xeon).", "a single point by RPBE at the final settings, in VASP, 6 runs (108 to 109 atoms): 363 to 3,832 s each on 32 vCPUs (AMD EPYC, Intel Xeon)."]}